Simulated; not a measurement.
{"formula": "C8H24Cl4N2Pd", "space_group": "P4_2/mnm", "property": "spin–orbit splittings at the band edges", "method": {"name": "r²SCAN with spin–orbit coupling", "program": "dft", "known_error": "In our tests on 11 semiconductors with no atom heavier than tellurium, r²SCAN's split-off energies were typically 5% under the measured ones (in Carrier and Wei, arXiv:cond-mat/0403409), while its gaps are usually too narrow, and its spin splittings have had only one test against measurement (Sakano et al., arXiv:1205.3005)."}, "notes": ["The bands, and so the gap, were made self-consistent with spin–orbit coupling, with no atom moved.", "The crystal has an inversion, which with time reversal keeps every level twofold, so no band's spins are split.", "The remaining notes are on the crystal's structure and ground state.", "In a crystal of molecules, the gap in r²SCAN+rVV10 was typically 35 to 45% narrower than by G₀W₀ in our tests."], "structure": {"cell": {"a": 8.684, "c": 10.849}, "sites": [["N", "4d", 0, 0.5, 0.25], ["H", "16k", 0.0167, 0.67, 0.387], ["H", "16k", 0.0664, 0.6635, 0.1171], ["H", "16k", 0.119, 0.2914, 0.268], ["Pd", "2a", 0, 0, 0], ["C", "16k", 0.0727, 0.3794, 0.3288], ["Cl", "4e", 0, 0, 0.2128], ["Cl", "4f", 0.1896, 0.1896, 0]], "relaxed_in": "r²SCAN+rVV10", "starting_structure": "a measured one from the Crystallography Open Database"}, "values": {"r²SCAN_gap_without_the_coupling_eV": 2.1, "r²SCAN_gap_with_the_coupling_eV": 2.05, "valence_top_at": "Γ", "conduction_bottom_at": "Γ", "valence_spin_splitting_meV": 0, "valence_spin_splitting_coefficient_α_eV_Å": 0, "conduction_spin_splitting_meV": 0, "conduction_spin_splitting_coefficient_α_eV_Å": 0}, "ground_state": {"method": "r²SCAN+rVV10", "program": "dft", "energy_above_hull_meV_per_atom": 102, "magnetic_order": "none"}, "notes_on_the_results": {"notes": ["Without the coupling, neither edge is a threefold level that lies clear of the other bands, so no split-off energy is given.", "The remaining notes are on the crystal's structure and ground state.", "Its volume ends 8% smaller than in the measured structure from which it began. The calculation leaves out thermal and zero-point expansion."]}, "run_times": {"this_property": ["r²SCAN single point, 2 runs (78 atoms): 9 s (3×3×3 k-mesh) and 22 s (54 k-points) on 16 vCPUs.", "r²SCAN single point with band energies, 2 runs (78 atoms, 3×3×3 k-mesh): 11 s (bands at 6 k-points) and 16 s (bands at 16 k-points) on 16 vCPUs (AMD EPYC).", "r²SCAN+SOC single point with band energies (78 atoms, 3×3×3 k-mesh, with a search for the band edges over many further k-points): 30 s on 16 vCPUs (Intel Xeon).", "Together these used 23 vCPU-minutes."]}}